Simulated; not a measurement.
{"formula": "Ag2AuPS4", "space_group": "Fmm2", "property": "Seebeck coefficient against doping and temperature", "of": {"carriers": "electrons"}, "method": {"name": "Boltzmann equation at a constant relaxation time, on HSE06's bands with spin–orbit coupling, as our own script fitted them to its levels and r²SCAN's", "program": "The DFT code and BoltzTraP2 26.3.1", "known_error": "In our only tests with gaps over 1 eV in r²SCAN, on three oxides and TiCoSb, whose gaps reach 2.2 eV, it fell short of all 14 measured coefficients, typically by a third."}, "notes": ["BoltzTraP2 interpolated the bands from 307 k-points that symmetry leaves distinct, and misses further points near the edges by about 1 meV.", "Each mass is that of one parabolic band with as many electrons and the same conductivity or Seebeck coefficient.", "The values without an axis are for grains of all orientations side by side.", "While one sign of carrier conducts, the coefficient depends on how the relaxation time changes with energy, and not on its length. The second set of values has scattering in proportion to the density of states, which in doped crystals missed measurements by more, nearly always falling short, and sometimes had the wrong sign.", "Doping only moves the Fermi level in the static crystal's bands, which is crude at 10²¹ per cm³. Phonon drag and polarons are left out, and whether the crystal can be so doped or so heated isn't calculated.", "The remaining notes are on the crystal's structure and ground state.", "r²SCAN puts Cu's and Ag's filled d levels too high, so such a compound's gap is typically 0.6 to 1.1 eV too narrow, and can close."], "structure": {"cell": {"a": 7.624, "b": 8.715, "c": 10.742}, "sites": [["Ag", "8b", 0.25, 0.25, 0], ["Au", "4a", 0, 0, 0.1752], ["P", "4a", 0, 0, 0.7515], ["S", "8c", 0, 0.2011, 0.8431], ["S", "8d", 0.2063, 0, 0.6175]], "relaxed_in": "r²SCAN", "starting_structure": "a calculated one from the Alexandria database"}, "values": {"net_doping_per_cm3": [1e+18, 1e+19, 1e+20, 1e+21], "seebeck_coefficient_microvolt_per_K": {"300 K": [-341, -158, -56, -40], "600 K": [-448, -258, -131, -71], "900 K": [-543, -351, -198, -96]}, "seebeck_coefficient_with_scattering_by_density_of_states_microvolt_per_K": {"300 K": [-291, -113, -5, -29], "600 K": [-376, -185, -29, -25], "900 K": [-437, -242, -70, -19]}, "seebeck_coefficient_by_axis_microvolt_per_K": {"a": {"300 K": [-343, -160, -62, -41], "600 K": [-456, -267, -143, -74], "900 K": [-558, -366, -212, -98]}, "b": {"300 K": [-335, -152, -39, -31], "600 K": [-427, -235, -90, -70], "900 K": [-502, -309, -151, -115]}, "c": {"300 K": [-339, -157, -48, -30], "600 K": [-437, -246, -106, -52], "900 K": [-516, -322, -163, -70]}}, "conductivity_over_relaxation_time_1e18_per_ohm_m_s": {"300 K": [0.11, 1.1, 8.8, 52], "600 K": [0.098, 0.96, 8.0, 50], "900 K": [0.082, 0.81, 7.0, 48]}, "conductivity_over_relaxation_time_by_axis_1e18_per_ohm_m_s": {"a": {"300 K": [0.21, 2.0, 18, 130], "600 K": [0.19, 1.9, 17, 120], "900 K": [0.17, 1.7, 15, 120]}, "b": {"300 K": [0.047, 0.45, 3.0, 7.2], "600 K": [0.039, 0.37, 2.5, 8.0], "900 K": [0.028, 0.27, 2.0, 8.7]}, "c": {"300 K": [0.072, 0.69, 5.3, 19], "600 K": [0.062, 0.6, 4.6, 18], "900 K": [0.048, 0.47, 3.7, 17]}}, "fermi_level_above_the_conduction_band_bottom_eV": {"300 K": [-0.04, 0.04, 0.22, 0.45], "600 K": [-0.14, -0.01, 0.18, 0.44], "900 K": [-0.27, -0.09, 0.13, 0.42]}, "conductivity_mass_in_electron_masses": {"300 K": [0.26, 0.27, 0.32, 0.54], "600 K": [0.29, 0.29, 0.35, 0.56], "900 K": [0.34, 0.35, 0.4, 0.59]}, "seebeck_mass_in_electron_masses": {"300 K": [0.3, 0.31, 0.41, 1.3], "600 K": [0.35, 0.36, 0.54, 1.2], "900 K": [0.49, 0.51, 0.68, 1.1]}, "highest_power_factor_over_relaxation_time_1e10_W_per_m_K2_s": {"300 K": 11, "600 K": 29, "900 K": 47}, "doping_at_that_power_factor_per_cm3": {"300 K": 6e+20, "600 K": 6e+20, "900 K": 6e+20}, "seebeck_coefficient_at_that_power_factor_microvolt_per_K": {"300 K": -58, "600 K": -93, "900 K": -120}, "with_a_coefficient_of_at_least_100_microvolt_per_K": {"highest_power_factor_over_relaxation_time_1e10_W_per_m_K2_s": {"300 K": 2.7, "600 K": 28}, "doping_at_that_power_factor_per_cm3": {"300 K": 2e+19, "600 K": 5e+20}, "seebeck_coefficient_at_that_power_factor_microvolt_per_K": {"300 K": -131, "600 K": -101}}, "gap_of_these_bands_eV": 2.12}, "ground_state": {"method": "r²SCAN", "program": "dft", "energy_above_hull_meV_per_atom": 59, "magnetic_order": "none"}, "notes_on_the_results": {"notes": ["The bands are r²SCAN's, corrected by a fit to HSE06's own levels at 46 k-points. Near the edges the fit misses a point that is left out of it by about 4 meV, on average.", "The bands have a gap of 2.12 eV, against a gap of 1.37 eV in r²SCAN with spin–orbit coupling.", "Within 0.3 eV of their bottom, the conduction bands have minima at Γ (one valley) and at the zone-boundary point k = (0, 1, 0) (one valley, 0.29 eV higher). Here k is in the reciprocal axes of the conventional cell. Valleys with a barrier of under 15 meV between them count as one.", "The highest power factor is sought among the dopings of 10¹⁷ to 10²¹ per cm³ that give the coefficient the carriers' own sign, and leave the Fermi level within 0.5 eV of the gap. At 300 and 600 K its coefficient is under 100 μV/K in size, so the carriers' own conduction of heat would leave a poor thermoelectric."]}, "run_times": {"this_property": ["r²SCAN+SOC single point with band energies, 6 runs (8 atoms, 4×4×4 k-mesh): from 9 s (bands at 45 k-points) to 48 s (bands at 145 k-points) on 16 vCPUs, summing to 2.0 min.", "r²SCAN+SOC single point with band energies (8 atoms, 4×4×4 k-mesh, bands at 8 k-points): 44 s on 4 vCPUs (Intel Xeon).", "Gaussian-process model of a hybrid's correction to the bands, 3 runs: 2 to 3 s each on 4 vCPUs (AMD EPYC), summing to 7 s.", "HSE06+SOC single point with band energies, 2 runs (8 atoms, 3×3×3 k-mesh, light settings): 80 s (bands at 17 k-points) and 2.3 min (bands at 21 k-points) on 16 vCPUs (Intel Xeon).", "BoltzTraP2, band interpolation and Boltzmann transport (8 atoms, 16 bands, 307 irreducible k-points): 16 s on 4 vCPUs (AMD EPYC).", "BoltzTraP2, band interpolation and search for valleys (8 atoms, 16 bands, 307 irreducible k-points): 11 s on 4 vCPUs (AMD EPYC).", "Together these used 95 vCPU-minutes."]}}